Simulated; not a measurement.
{"formula": "PbZnF6", "space_group": "R-3", "property": "lattice thermal conductivity", "of": {"temperature_K": 600}, "method": {"name": "the phonons' Boltzmann equation with three-phonon, four-phonon and isotope scattering, and wave-like tunnelling between branches, on forces from r²SCAN", "program": "The DFT code, phono3py 4.13 and FourPhonon 1.3, with our own scripts for the force constants", "known_error": "In our tests near 300 K, some in PBEsol, crystals that were too anharmonic for this method or had imaginary modes came out at 0.3 to 4 times the measured value."}, "notes": ["Wavevectors q are in the reciprocal axes of the conventional cell.", "The vibrations are calculated without spin–orbit coupling, which can shift them with such heavy atoms.", "The remaining notes are on the crystal's structure and ground state.", "The gap of a halide in r²SCAN is typically 25 to 35% too narrow, by our tests."], "caution": "Some of these results are doubtful; see the notes after them.", "structure": {"cell": {"a": 5.173, "c": 14.321}, "sites": [["Pb", "3a", 0, 0, 0], ["Zn", "3b", 0, 0, 0.5], ["F", "18f", 0.0073, 0.3621, 0.2488]], "relaxed_in": "r²SCAN", "starting_structure": "a measured one from the Crystallography Open Database"}, "values": {"conductivity_W_per_m_K": null}, "ground_state": {"method": "r²SCAN", "program": "dft", "energy_above_hull_meV_per_atom": 0, "magnetic_order": "none"}, "notes_on_the_results": {"notes": ["The conductivity isn't settled, since in displacements as large as thermal motion's at 600 K the cubic forces are 30.2% of the harmonic ones, and we trust force constants of the lattice at rest only up to 30%. The fitted force constants give no imaginary phonon.", "Its phonons' widths are on average 10.8% of their frequencies, where we trust this perturbation theory only up to 8%. The solution itself came to 2.11 W/(m K), as a mean over directions. That and the figures below may be far off, and count as no values. In our tests, crystals that were too anharmonic mostly came out at 0.4 to 0.9 times their measured conductivities, but CuI at 4 times. The force constants were fitted to the forces in 170 randomly displaced supercells, with Born charges found by perturbation theory with r²SCAN.", "By direction, the solution came to 1.87 W/(m K) in the plane of a and b, and 2.57 along c.", "The heat capacity is 2.88 MJ/(m³ K). In displacements as large as classical thermal motion's, the cubic forces are 30% of the harmonic ones. The strongest bonds set that figure, which says little of a loosely held atom. Over all the modes, most of which carry little heat, the phonons' widths are on average 10.8% of their frequencies. Four-phonon collisions make 23% of the scattering of those that carry the heat.", "Half of the heat is carried by phonons below 46 cm⁻¹, and nine tenths below 129, in a spectrum that reaches 565 and whose widest gap runs from 318 to 392. Half is carried by free paths of over 6.4 nm, in modes that hold 1.9% of the heat capacity. Half is carried by phonons that are faster than 2.5 km/s, and half by those that live longer than 2.9 ps. These medians follow whichever modes still carry the heat, so more scattering can raise them.", "By frequency, in steps of 50 cm⁻¹ from zero, the shares of the heat are 56, 32, 4, 2, 1 and 1%, with 4% above 300. By branch, counted from the lowest at each wavevector, the first 6 carry 31, 34, 23, 1, 1 and 1%, and the other 18 together 10%.", "These are the 8 modes with the largest shares of the heat on this mesh of 1,089 wavevectors, each with its number of equivalent wavevectors, its frequency, speed and lifetime, and their joint share: branch 2 at q = (1/11, 0, 0), ×6, 15 cm⁻¹, 3.3 km/s, 23 ps, 5.2%; branch 1 at q = (1/11, 0, 0), ×6, 13 cm⁻¹, 3.0 km/s, 18 ps, 3.3%; branch 3 at q = (1/11, 0, 0), ×6, 22 cm⁻¹, 3.8 km/s, 8.9 ps, 2.7%; branch 2 at q = (0, 1/11, 1/3), ×6, 19 cm⁻¹, 2.5 km/s, 17 ps, 2.3%; branch 3 at q = (0, 0, 1/3), ×2, 28 cm⁻¹, 3.5 km/s, 14 ps, 1.6%; branch 2 at q = (2/11, −1/11, 1/3), ×6, 29 cm⁻¹, 3.1 km/s, 8.1 ps, 1.3%; branch 3 at q = (1/11, 0, 1/3), ×6, 35 cm⁻¹, 3.4 km/s, 5.4 ps, 1.3%; branch 2 at q = (2/11, 0, 0), ×6, 29 cm⁻¹, 3.2 km/s, 7.6 ps, 1.2%. The modes nearest Γ also stand for the longer waves that the mesh misses, so their shares, and those of the lowest frequencies, depend on the mesh. The four-phonon rates are sampled at random, so the lifetime and share of a mode that is scattered mostly that way can be far off.", "It would be 24% higher without four-phonon scattering, the same with one isotope of each element, and the same by relaxation times, which treat every collision as resisting the flow. Tunnelling between modes gives 21% of it, or 0.45 W/(m K), which is left out of the shares of the heat above. Our own correction for the longest sound waves, which phono3py's mesh samples poorly, gives 7% of the conductivity. In grains of 100 nm, whose walls scatter every phonon, it is 1.89 W/(m K), or 90% as much. That includes 0.45 W/(m K) of tunnelling, which was calculated again with the walls' scattering added to the modes' widths. Of the heat in those grains, tunnelling aside, half is carried below 49 cm⁻¹ and nine tenths below 147, and the lowest three branches carry 86%. With tunnelling, the conductivity within such a grain is 1.70 W/(m K) along a, 1.70 along b and 2.27 along c. Tunnelling isn't calculated again for the mean values without four-phonon scattering and with one isotope of each element, but is held at 0.45 W/(m K).", "By the fitted force constants, the lowest optical mode at Γ is 118 cm⁻¹, with 90% of its kinetic energy on F; and the lowest mode of the waves that double the cell, at q = (0, 1/2, 1), is 42 cm⁻¹, with 61% of its kinetic energy on Pb, 20% on Zn and 19% on F. A mode can be low because its atoms are heavy, so these shares needn't show which atom is held most loosely.", "At 600 K its phonons are strongly damped. Heat then also shifts their frequencies, which is left out, and can change the value by a third or more.", "A separate calculation of its harmonic spectrum, by frozen waves, found no imaginary mode at its own wavevectors."]}, "run_times": {"this_property": ["Drawing of randomly displaced supercells: 2 s on 4 vCPUs (AMD EPYC).", "r²SCAN single point, 174 runs: from 7 s (24 atoms, 12 k-points) to 29 s (40 atoms, 12 k-points) on 4 vCPUs (AMD EPYC), summing to 43 min.", "r²SCAN DFPT permittivity and Born charges with their ground state (8 atoms, 162 k-points, further k-points of its own for the field's response): 11 s on 16 vCPUs (AMD EPYC).", "phono3py and FourPhonon, phonon Boltzmann transport with three-phonon scattering and randomly sampled four-phonon processes, after a fit of force constants to given forces (8 atoms, 1,089 three-phonon q-points): 3.3 min on 16 vCPUs (AMD EPYC).", "Together these used 3.8 vCPU-hours."]}}